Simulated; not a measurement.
{"fragment": "CCCC(C)O", "formula": "C5O", "face": "θ-CuAl₂(001)", "about": "Part of a network of reactions for the thermal atomic layer deposition of CuAl2 on itself. The slab was cut from the crystal at rev-vdW-DF2's lattice (a = 6.044, c = 4.870 Å), and is 7.1 Å thick, with its lowest 55% of atoms held and Al outermost. In rev-vdW-DF2 it had the lowest surface energy of 29 endings of 9 low-index faces that aren't polar, each in its smallest cell, at chemical potentials midway between those of the film's equilibria with its two neighbouring solids. In rev-vdW-DF2's tests of this slab with Cl, CO and an adatom, a finer k-mesh than the energies' moved an energy of adsorption by up to 0.07 eV (5.8%), a wider cell (where the site was the same) by 0.02 eV (1.8%), and more held layers by 0.10 eV (8.0%), where the percentages are of those energies' mean size. The film is taken to be this form of the crystal, though it may grow in another, or be amorphous.", "method": "Plane-wave PAW DFT. rev-vdW-DF2 made the structures and vibrations, from starts that learned potentials proposed, and r²SCAN+rVV10, optB88-vdW and RPBE are single points on those structures. optB88-vdW is close kin to rev-vdW-DF2, so their agreement shows little, and RPBE has no dispersion, so it binds large fragments too weakly. A star marks what is adsorbed. Each fragment is alone in its cell on a clean face, where a film that grows is crowded and rough. Energies are electronic, with no zero-point energy unless they say so. The slab is Al64Cu24, with its lowest 48 atoms held, in a cell of 1.46 nm² by 22.5 Å, with a dipole correction. Its k-mesh is 3×3 for structures and 3×3 for energies, which are extrapolated from a Gaussian smearing of 0.2 eV. Each energy had a search for lower electronic states. rev-vdW-DF2's also tested for a magnet, and the other methods have spin only where it found one. Free molecules and solids were relaxed in rev-vdW-DF2 too, in cells and meshes of their own, and each method has one cutoff for them and the slab. Atoms count as bonded within 1.22 times the sum of their covalent radii plus 0.1 Å, and hollows of different stacking aren't told apart. Wavenumbers are with the slab held still, so by the reduced mass the stretch of a bond to one of its atoms is too low, by up to about half where that atom is much the lighter.", "search": "The learned potential PET-MAD relaxed 112 starts, which were made by docking it at random sites. It then tried 96 changes to the lowest. Another learned potential relaxed 144 more starts. DFT relaxed 5 of the proposed structures.", "known_errors": ["Against 9 binding energies of H, O and small molecules on Ru, Rh and Ir, derived from measurements, the mean absolute error was 0.33 eV (29% of the mean size) in rev-vdW-DF2, 0.49 (43%) in r²SCAN+rVV10, 0.33 (29%) in optB88-vdW and 0.29 (25%) in RPBE. In rev-vdW-DF2, all of them were too strong. RPBE's error is mostly that of NH₃ and two alkanes, which it binds too weakly or not at all. In rev-vdW-DF2, 7 differences between them of over 0.2 eV (0.61 on average) were 25% off, and 100% had the right sign. So rev-vdW-DF2 missed our pass mark (0.2 eV and 25%, with differences under 50% off and 85% right in sign). Trends between faces are barely tested. No measured case had a halogen, a precursor or a large ligand, or was on Mo or a compound.", "No measured case had B, Si, P, a bare cluster or a C–C scission, and the error in an energy of formation grows with each atom.", "A random 75 early fragments were searched again, about three times as hard and from another seed. In rev-vdW-DF2 that found a state over 0.1 eV lower (3% of a mean formation energy) in 6 of them, by at most 0.8 eV. The larger ones among them had had about 50 to 65 starts on PET-MAD, where later ones have 112."], "first_starts_that_became_something_else_on_PET-MAD": {"CCCCC* + O*": 7, "CCCCCO*": 5, "cyclo[C(CC)C(O)C]*": 5, "cyclo[C(O)CCCC]*": 3, "others": 5}, "formation_energy_eV": {"reaction": "5 CH4(g) + H2O(g) → CCCC(C)O* + 11 H2(g)", "rev-vdW-DF2": 7.96, "r²SCAN+rVV10": 8.85, "optB88-vdW": 7.6, "RPBE": 9.42, "range": "1.82 eV, 22% of their mean size (1.25 eV without RPBE)", "signs": "agree"}, "in_rev-vdW-DF2": {"bonded": "C to 2 Al; C to 1 Al (×3); C to 3 Al; O to 1 Al", "bonds_to_the_slab_Å": {"C1–Al(s)": [1.96, 1.96], "C2–Al(s)": [2.43], "C3–Al(s)": [2.27], "C4–Al(s)": [2.22], "C5–Al(s)": [1.95, 2.02, 2.16], "O6–Al(s)": [1.82]}, "own_bonds_Å": {"C1–C2": 1.34, "C2–C3": 1.27, "C3–C4": 1.41, "C4–C5": 1.43, "C4–O6": 1.36}, "bader_charge_e": -4.47, "bader_charges_e": {"C1": -1.29, "C2": -0.39, "C3": -0.28, "C4": 0.52, "C5": -1.71, "O6": -1.31}, "work_function_eV": {"clean": 4.06, "with_it": 4.56}, "largest_move_of_a_slab_atom_Å": 0.77, "poses_and_their_eV_above_it_on_the_structures_mesh": [["C to 2 Al; C to 1 Al (×3); C to 3 Al; O to 1 Al", 0.0], ["C to 3 Al; C to 2 Al; C to 1 Al; C to 2 Al and 1 Cu; O to 1 Al", 0.04], ["C to 3 Al (×2); C to 1 Al (×3); O to 1 Al", 0.16], ["C to 3 Al; C to 1 Al; C to 2 Al and 1 Cu; O to 1 Al", 0.28], ["C to 2 Al; C to 1 Al (×2); C to 2 Al and 1 Cu; O to 1 Al", 0.49]], "structure_Å": "C1 0.00 0.00 1.33; C2 -0.78 0.94 1.90; C3 -1.52 1.91 2.25; C4 -2.33 3.01 1.94; C5 -3.57 2.80 1.26; O6 -1.78 4.25 2.00; Al(s) -0.95 -1.21 0.12; Al(s) 1.26 0.93 0.16; Al(s) -2.04 1.88 0.05; Al(s) -4.71 1.34 0.45; Al(s) -4.34 4.27 0.23; Al(s) -1.12 4.91 0.44"}, "notes_on_the_results": {"doubts": ["It moves an atom of the slab by 0.77 Å, so it doesn't simply lie on the face as that was cut."]}, "run_times": ["a search for a fragment's poses with the learned potential PET-MAD (94 atoms): 752 s on 16 vCPUs (AMD EPYC).", "relaxations with a learned potential, and not DFT (94 atoms): 16 s on one shared H100.", "rev-vdW-DF2 relaxation of a slab, 6 runs (88 to 94 atoms): 45 to 180 s each on 16 vCPUs (AMD EPYC).", "rev-vdW-DF2 single point on a slab, with a search for lower electronic states, 4 runs (88 to 94 atoms): 23 to 283 s each on 16 vCPUs (AMD EPYC).", "r²SCAN+rVV10 single point on a slab, with a search for lower electronic states, 2 runs (88 to 94 atoms): 96 to 187 s each on 16 vCPUs (AMD EPYC).", "optB88-vdW single point on a slab, with a search for lower electronic states, 2 runs (88 to 94 atoms): 29 to 64 s each on 16 vCPUs (AMD EPYC, Intel Xeon).", "RPBE single point on a slab, with a search for lower electronic states, 2 runs (88 to 94 atoms): 28 to 45 s each on 16 vCPUs (AMD EPYC).", "rev-vdW-DF2 force constants of an adsorbate by finite differences in the DFT code (94 atoms): 1,081 s on 16 vCPUs (AMD EPYC)."]}